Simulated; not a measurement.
{"formula": "Sr2CoRhIn4", "space_group": "Amm2", "property": "magnetic ground state among collinear orders", "method": {"name": "r²SCAN", "program": "dft", "known_error": "On metals of V to Ni other than oxides and halides in our tests, it told rightly whether a magnet has a net moment or is an antiferromagnet in 82 of 96, made strong magnets' net moments 14% too large on average, and gave moments to 13 of 22 that have no magnetic order. Its competing phases and elements may have used any of our builds. Put on one zero, their energies agreed within 0.13 meV per atom in nine of ten, but about one magnetic run in fifty ended in another state."}, "notes": ["The moments are spins alone, and a site's is that within a sphere whose radius is about 0.4 of its atom's shortest bond.", "A label such as Sr1 counts that element's sites, in the structure's order.", "Moments that are too large can reverse the polarisation's sign, as they do in iron.", "r²SCAN puts the magnetic metals Cr, Fe and Co too low in energy beside many of their compounds, so one that has been made can seem unstable, most of all where that element is among its competing phases.", "In our tests r²SCAN made most magnetic metals' net moments too large, a few by over half. A weak moment can be several times too large, and even a large one may not be real."], "caution": "Some of these results are doubtful; see the notes after them.", "values": {"magnetic_order": "ferromagnetic", "kind_of_order_is_decided_in_this_method": true, "net_moment_μB_per_formula_unit": 1.29, "magnetisation_T": 0.077, "site_moments_μB": {"Sr1": -0.03, "Co": 1.67, "Rh": -0.06}, "spin_polarisation_at_fermi_level_percent": -8, "list_of_orders": [{"order": "parallel spins", "energy_meV_per_magnetic_atom": 0}, {"order": "spins opposed in none of the Co–Co pairs at 4.35 Å, none at 6.04 Å and half at 7.96 Å", "energy_meV_per_magnetic_atom": 9.9}, {"order": "spins opposed in none of the Co–Co pairs at 4.35 Å, all at 6.04 Å and all at 7.96 Å", "energy_meV_per_magnetic_atom": 22}, {"order": "spins opposed in none of the Co–Co pairs at 4.35 Å, all at 6.04 Å and none at 7.96 Å", "energy_meV_per_magnetic_atom": 23}, {"order": "spins opposed in all of the Co–Co pairs at 4.35 Å, half at 6.04 Å and none at 7.96 Å", "energy_meV_per_magnetic_atom": 41}]}, "structure": {"cell": {"a": 7.91, "b": 4.373, "c": 11.272}, "sites": [["Sr", "2a", 0, 0, 0], ["Sr", "2b", 0.5, 0, 0.113], ["Co", "2a", 0, 0, 0.2785], ["Rh", "2b", 0.5, 0, 0.8382], ["In", "4c", 0.1941, 0, 0.7157], ["In", "4c", 0.305, 0, 0.3968]], "relaxed_in": "r²SCAN", "starting_structure": "a calculated one from the Open Quantum Materials Database"}, "ground_state": {"method": "r²SCAN", "program": "dft", "energy_above_hull_meV_per_atom": 130}, "notes_on_the_results": {"notes": ["By their coarse meshes of k-points, the list's energies can be several meV off.", "The polarisation is averaged over about 0.1 eV, and is negative since it favours the minority spin.", "This is the lowest state found from eight collinear starts. The list's distances and energies, per Co, are from rougher runs with fewer k-points, on the structure relaxed from parallel spins. With the two compared states relaxed and with the full k-points, the best other state of short period (spins opposed in none of the pairs at 4.35 Å, all at 6.04 Å and all at 7.96 Å) lies 23 meV per Co higher. An order that turns over less often, as with two layers up and two down, or unevenly, as with one spin in four, lies closer to parallel spins, at +11.4 meV per Co with the full k-points, but isn't counted as the best other state. The list leaves out further states, from +27 up."]}}